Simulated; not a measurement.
{"series": "Ru adatoms on Ir(111), with a quarter monolayer of an adsorbate", "what_changes": "the adsorbate", "about": "These values are gathered from the members' own records, and the series may have further members that aren't given here. A pair of members is compared in the methods that have both. The methods disagree on it if two put it in opposite orders, each by more than any stated margin, and it's otherwise too close to tell if one is within that margin. Signs are counted likewise. A percentage is null where the mean size is within the margin. Agreement between methods doesn't show that they're right.", "quantities": [{"quantity": "barrier for hopping, in the easiest direction, in eV", "methods_and_checks": [{"for": ["none"], "about": "Plane-wave PAW in the DFT code. Sites and paths were searched on a learned potential that was corrected to each member's first method, and were converged in every semilocal one, while any hybrid's values are single points. A barrier for hopping is the highest saddle on the lowest route that was found from the adatom's lowest site to a copy of it, less that site's energy. On flat faces, mostly of metals, r²SCAN+rVV10's barriers have a median error of 26% against 87 measurements, which misses our mark of 20%."}, {"for": ["C", "N", "S"], "about": "Plane-wave PAW in the DFT code. Sites and paths were searched on a learned potential that was corrected to each member's first method, and were converged in every semilocal one, while any hybrid's values are single points. A barrier for hopping is the highest saddle on the lowest route that was found from the adatom's lowest site to a copy of it, less that site's energy. On flat faces, mostly of metals, r²SCAN+rVV10's barriers have a median error of 26% against 87 measurements, which misses our mark of 20%. No strained, capped, alloyed or partly covered metal was among them."}], "members": [{"member": "none", "note": "Its own record lists a doubt.", "r²SCAN+rVV10": 0.247, "PBEsol": 0.354, "RPBE": 0.278}, {"member": "C", "note": "Its own record lists a doubt. In r²SCAN+rVV10, PBEsol and RPBE its slab has a lower, reconstructed top layer, from which any adsorption energy counts.", "r²SCAN+rVV10": 1.416, "PBEsol": 1.56, "RPBE": 1.426}, {"member": "N", "note": "Its own record lists a doubt. In r²SCAN+rVV10, PBEsol and RPBE its slab has a lower, reconstructed top layer, from which any adsorption energy counts.", "r²SCAN+rVV10": 0.698}, {"member": "S", "note": "Its own record lists a doubt.", "r²SCAN+rVV10": 0.515, "PBEsol": 0.654, "RPBE": 0.413}], "agreement": {"margin": 0.02, "all methods": {"on_each_member's_sign": {"agree": 3, "disagree": 0}, "on_each_pair's_order": {"agree": 3, "disagree": 0}}, "PBEsol against r²SCAN+rVV10": {"on_each_member's_sign": {"agree": 3, "disagree": 0}, "on_each_pair's_order": {"agree": 3, "disagree": 0}, "mean_difference": 0.13, "mean_absolute_difference_as_percent_of_the_mean_size": 17.9, "mean_absolute_difference_in_changes_between_members_as_percent_of_their_mean_size": 3.2}, "RPBE against r²SCAN+rVV10": {"on_each_member's_sign": {"agree": 3, "disagree": 0}, "on_each_pair's_order": {"agree": 3, "disagree": 0}, "mean_difference": -0.0203, "mean_absolute_difference_as_percent_of_the_mean_size": 6.6, "mean_absolute_difference_in_changes_between_members_as_percent_of_their_mean_size": 11.4}}}, {"quantity": "adsorption energy, in eV", "methods_and_checks": ["Plane-wave PAW in the DFT code. Sites and paths were searched on a learned potential that was corrected to each member's first method, and were converged in every semilocal one, while any hybrid's values are single points. An adsorption energy is from the clean slab and the free atom, and is negative where the atom binds. Against 26 measured adsorption energies of metal atoms, nearly all on metals, r²SCAN+rVV10's median error is 26% (0.53 eV; always guessing the measured median gives 15%), and it binds too strongly in 21. That misses our mark of 10%."], "members": [{"member": "none", "note": "Its own record lists a doubt.", "r²SCAN+rVV10": -4.949, "PBEsol": -5.672, "RPBE": -4.303}, {"member": "C", "note": "Its own record lists a doubt. In r²SCAN+rVV10, PBEsol and RPBE its slab has a lower, reconstructed top layer, from which any adsorption energy counts.", "r²SCAN+rVV10": -6.106, "PBEsol": -7.165, "RPBE": -5.587}, {"member": "N", "note": "Its own record lists a doubt. In r²SCAN+rVV10, PBEsol and RPBE its slab has a lower, reconstructed top layer, from which any adsorption energy counts.", "r²SCAN+rVV10": -5.161, "PBEsol": -6.195, "RPBE": -4.658}, {"member": "O", "note": "Its own record lists a doubt, and the adatom is only metastable on the surface. A rearranged structure has an adsorption energy of -5.91 eV in r²SCAN+rVV10.", "r²SCAN+rVV10": -5.341, "PBEsol": -6.431, "RPBE": -5.28}, {"member": "S", "note": "Its own record lists a doubt.", "r²SCAN+rVV10": -4.66, "PBEsol": -5.612, "RPBE": -4.084}, {"member": "Cl", "note": "Its own record lists a doubt, and the adatom is only metastable on the surface.", "PBEsol": -6.754, "r²SCAN+rVV10": -5.801, "RPBE": -5.462}, {"member": "I", "note": "Its own record lists a doubt, and the adatom is only metastable on the surface.", "r²SCAN+rVV10": -5.23, "PBEsol": -6.149, "RPBE": -4.738}], "agreement": {"margin": 0.02, "all methods": {"on_each_member's_sign": {"agree": 7, "disagree": 0}, "on_each_pair's_order": {"agree": 20, "disagree": 1}}, "PBEsol against r²SCAN+rVV10": {"on_each_member's_sign": {"agree": 7, "disagree": 0}, "on_each_pair's_order": {"agree": 20, "disagree": 1}, "mean_difference": -0.961, "mean_absolute_difference_as_percent_of_the_mean_size": 18.1, "mean_absolute_difference_in_changes_between_members_as_percent_of_their_mean_size": 23.5}, "RPBE against r²SCAN+rVV10": {"on_each_member's_sign": {"agree": 7, "disagree": 0}, "on_each_pair's_order": {"agree": 21, "disagree": 0}, "mean_difference": 0.448, "mean_absolute_difference_as_percent_of_the_mean_size": 8.4, "mean_absolute_difference_in_changes_between_members_as_percent_of_their_mean_size": 36.3}}}]}